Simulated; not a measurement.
{"formula": "Zr5Fe4Rh", "space_group": "P4/mmm", "property": "relaxed structure and formation energy", "method": {"name": "r²SCAN", "program": "dft", "known_error": "On magnetic metals in our tests, it missed measured formation enthalpies by 0.08 eV per atom and volumes by 2% on average. Its competing phases and elements may have used any of our builds. Put on one zero, their energies agreed within 0.13 meV per atom in nine of ten, but about one magnetic run in fifty ended in another state."}, "notes": ["A learned potential took the relaxation's first steps, and DFT finished it. No distortion of lower symmetry was looked for, except any that an order of spins or orbitals brings, so the crystal may be unstable against one.", "The hull is built from a list of measured and predicted phases of these elements, in the same method. Most of those were relaxed by a learned potential and then loosely by DFT, which in a few left the potential's cell as it was.", "In our tests the cohesive energies of 22 transition metals missed by 0.4 eV per atom on average, and a compound carries its elements' errors in proportion.", "The states at the Fermi level are averaged over about 0.1 eV.", "A label such as Zr1 counts that element's sites, in the structure's order.", "The formation energy is relative to ω-Zr (lower in r²SCAN than its usual form), ferromagnetic bcc Fe and fcc Rh.", "Our list of phases has no other structure of this formula, so none was compared.", "r²SCAN puts the magnetic metals Cr, Fe and Co too low in energy beside many of their compounds, so one that has been made can seem unstable, most of all where that element is among its competing phases. In our tests, the formation energies of CoSb, Co₂P, Zr₂Co, HfCo₂, FeGe, FeSi and Cr₃Si lay about 0.1 to 0.2 eV per atom above measured ones, but those of Pt's alloys with Cr or Fe (CrPt₃, FePt, FePt₃ and Fe₃Pt) lay about as far below.", "r²SCAN can give a metal moments that are too large, or that the real one lacks, and can choose the wrong order."], "caution": "Some of these results are doubtful; see the notes after them.", "structure": {"cell": {"a": 3.225, "c": 16.204}, "sites": [["Zr", "1a", 0, 0, 0], ["Zr", "2g", 0, 0, 0.2002], ["Zr", "2g", 0, 0, 0.3953], ["Fe", "2h", 0.5, 0.5, 0.0999], ["Fe", "2h", 0.5, 0.5, 0.3018], ["Rh", "1d", 0.5, 0.5, 0.5]], "relaxed_in": "r²SCAN", "before_relaxation": {"source": "a calculated one from the Alexandria database", "space_group": "P4/mmm", "cell": {"a": 3.201, "c": 16.058}, "sites": [["Zr", "1a", 0, 0, 0], ["Zr", "2g", 0, 0, 0.1967], ["Zr", "2g", 0, 0, 0.393], ["Fe", "2h", 0.5, 0.5, 0.0988], ["Fe", "2h", 0.5, 0.5, 0.2982], ["Rh", "1d", 0.5, 0.5, 0.5]]}}, "values": {"formation_energy_eV_per_atom": -0.205, "energy_above_hull_meV_per_atom": 92, "cohesive_energy_eV_per_atom": 5.46, "band_gap_eV": 0.0, "states_at_fermi_level_per_eV_per_atom": 0.73, "unenhanced_sommerfeld_coefficient_mJ_per_K2_per_mol_of_atoms": 1.71, "density_g_per_cm3": 7.71, "volume_Å3_per_atom": 16.85, "magnetic_order": "ferrimagnetic", "kind_of_order_is_decided_in_this_method": false, "net_moment_μB_per_formula_unit": 3.21, "dimensions_of_bonding": 3, "is_polar": false, "nearest_neighbours_Å": {"Zr–Fe": 2.74, "Zr–Rh": 2.84}, "neighbours": {"Zr1": "8 Fe at 2.80 Å and 6 Zr (4 at 3.22 and 2 at 3.24 Å)", "Zr2": "8 Fe (4 at 2.80 and 4 at 2.81 Å) and 6 Zr (1 at 3.16, 4 at 3.22 and 1 at 3.24 Å)", "Zr3": "4 Fe at 2.74 Å, 4 Rh at 2.84 Å and 6 Zr (1 at 3.16, 4 at 3.22 and 1 at 3.39 Å)", "Fe1": "8 Zr at 2.80 Å and 6 Fe (4 at 3.22, 1 at 3.24 and 1 at 3.27 Å)", "Fe2": "8 Zr (4 at 2.74 and 4 at 2.81 Å), 1 Rh at 3.21 Å and 5 Fe (4 at 3.22 and 1 at 3.27 Å)", "Rh": "8 Zr at 2.84 Å, 2 Fe at 3.21 Å and 4 Rh at 3.22 Å"}, "lowest_mixture_of_other_formulas": [{"formula": "ZrFe2", "space_group": "Fd-3m", "share_of_atoms": 0.6, "formation_energy_eV_per_atom": -0.199, "structure_is_from": "the Materials Project"}, {"formula": "Zr7Rh3", "space_group": "P6_3mc", "share_of_atoms": 0.333, "formation_energy_eV_per_atom": -0.532, "structure_is_from": "Alexandria"}, {"formula": "Zr", "share_of_atoms": 0.067}], "energy_above_that_mixture_meV_per_atom": 92}, "notes_on_the_results": {"notes": ["The magnetic order is undecided, since the lowest states are too close to rank with confidence."]}, "run_times": {"relaxation_and_ground_state": ["The learned potential PET-OMat, first guess at the structure, which DFT may not use (10 atoms): 8 s on 4 vCPUs (AMD EPYC).", "r²SCAN single point, 3 runs (10 atoms, spin-polarised): from 30 s (50 k-points) to 64 s (288 k-points, light settings) on 4 vCPUs (AMD EPYC), summing to 2.4 min.", "r²SCAN relaxation, 7 runs (spin-polarised): from 21 s (10 atoms, 484 k-points, 5 steps) to 2.0 min (40 atoms, 72 k-points, 6 steps) on 16 vCPUs (AMD EPYC), summing to 5.8 min.", "r²SCAN single point, 13 runs (10 atoms): from 11 s (288 k-points, light settings) to 73 s (484 k-points, spin-polarised) on 4 vCPUs (AMD EPYC), summing to 7.4 min.", "r²SCAN single point, 24 runs (spin-polarised): from 15 s (20 atoms, 144 k-points, light settings) to 88 s (40 atoms, 108 k-points, light settings) on 16 vCPUs, summing to 10 min.", "r²SCAN single point with band energies (10 atoms, 484 k-points, bands at 145 k-points, spin-polarised): 23 s on 16 vCPUs (Intel Xeon).", "Together these used 5.1 vCPU-hours."]}}